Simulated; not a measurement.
{"formula": "Pd9InSn2", "space_group": "P4/mmm", "property": "relaxed structure and formation energy", "method": {"name": "r²SCAN", "program": "dft", "known_error": "On alloys and other crystals with few anions or none in our tests, it missed measured formation enthalpies by 0.05 eV per atom and volumes by 1.5% on average. Its competing phases and elements may have used any of our builds. Put on one zero, their energies agreed within 0.13 meV per atom in nine of ten, but about one magnetic run in fifty ended in another state."}, "notes": ["A learned potential took the relaxation's first steps, and DFT finished it. No distortion of lower symmetry was looked for, except any that an order of spins or orbitals brings, so the crystal may be unstable against one.", "The values with spin–orbit coupling rest on a further run, with no atom moved. All the others leave it out.", "The hull is built from a list of measured and predicted phases of these elements, in the same method. Most of those were relaxed by a learned potential and then loosely by DFT, which in a few left the potential's cell as it was.", "In our tests the cohesive energies of 22 transition metals missed by 0.4 eV per atom on average, and a compound carries its elements' errors in proportion.", "The states at the Fermi level are averaged over about 0.1 eV.", "A label such as Pd1 counts that element's sites, in the structure's order.", "The formation energy is relative to fcc Pd (ferromagnetic in r²SCAN, unlike the real metal; the moments lower that metal by about 10 meV per Pd atom), tetragonal In and grey Sn.", "Our list of phases has no other structure of this formula, so none was compared.", "r²SCAN puts grey tin, the reference for Sn, about 0.1 eV per atom too far below white tin, the metal (against the real difference in Mehl et al., arXiv:2010.07168). So a metal's formation energy can be about 0.1 eV too high for each Sn atom, as our fit to measured intermetallics also finds, with a wide scatter. That changes its energy above the hull only where elemental Sn is a competing phase."], "structure": {"cell": {"a": 3.999, "c": 12.013}, "sites": [["Pd", "1a", 0, 0, 0], ["Pd", "2e", 0, 0.5, 0.5], ["Pd", "2g", 0, 0, 0.3346], ["Pd", "4i", 0, 0.5, 0.168], ["In", "1c", 0.5, 0.5, 0], ["Sn", "2h", 0.5, 0.5, 0.3321]], "relaxed_in": "r²SCAN", "before_relaxation": {"source": "a calculated one from the Alexandria database", "space_group": "P4/mmm", "cell": {"a": 4.039, "c": 12.123}, "sites": [["Pd", "1a", 0, 0, 0], ["Pd", "2e", 0, 0.5, 0.5], ["Pd", "2g", 0, 0, 0.3348], ["Pd", "4i", 0, 0.5, 0.1681], ["In", "1c", 0.5, 0.5, 0], ["Sn", "2h", 0.5, 0.5, 0.3317]]}}, "values": {"formation_energy_eV_per_atom": -0.489, "energy_above_hull_meV_per_atom": 12, "cohesive_energy_eV_per_atom": 4.31, "band_gap_eV": 0.0, "states_at_fermi_level_per_eV_per_atom": 0.56, "unenhanced_sommerfeld_coefficient_mJ_per_K2_per_mol_of_atoms": 1.33, "density_g_per_cm3": 11.32, "volume_Å3_per_atom": 16.01, "magnetic_order": "none", "formation_energy_with_spin_orbit_eV_per_atom": -0.485, "band_gap_with_spin_orbit_eV": 0.0, "states_at_fermi_level_with_spin_orbit_per_eV_per_atom": 0.56, "dimensions_of_bonding": 3, "is_polar": false, "nearest_neighbours_Å": {"Pd–Sn": 2.81, "Pd–Pd": 2.82, "Pd–In": 2.83}, "neighbours": {"Pd1": "4 In at 2.83 Å and 8 Pd at 2.84 Å [cuboctahedron]", "Pd2": "8 Pd (4 at 2.82 and 4 at 2.83 Å) and 4 Sn at 2.84 Å [cuboctahedron]", "Pd3": "8 Pd (4 at 2.82 and 4 at 2.83 Å) and 4 Sn at 2.83 Å [cuboctahedron]", "Pd4": "2 Sn at 2.81 Å, 8 Pd (6 at 2.83 and 2 at 2.84 Å) and 2 In at 2.84 Å [cuboctahedron]", "In": "12 Pd (4 at 2.83 and 8 at 2.84 Å) [cuboctahedron]", "Sn": "12 Pd (4 at 2.81, 4 at 2.83 and 4 at 2.84 Å) [cuboctahedron]"}, "shortest_distances_of_other_pairs_Å": {"In–Sn": 3.99, "In–In": 4.0, "Sn–Sn": 4.0}, "lowest_mixture_of_other_formulas": [{"formula": "Pd3Sn", "space_group": "Pm-3m", "share_of_atoms": 0.667, "formation_energy_eV_per_atom": -0.5, "structure_is_from": "the Materials Project"}, {"formula": "Pd3In", "space_group": "I4/mmm", "share_of_atoms": 0.333, "formation_energy_eV_per_atom": -0.503, "structure_is_from": "the Materials Project"}], "energy_above_that_mixture_meV_per_atom": 12}, "notes_on_the_results": {"notes": ["The relaxed crystal is itself among the listed phases, one from Alexandria.", "No lower state came from starting with parallel spins."]}, "run_times": {"relaxation_and_ground_state": ["The learned potential PET-MAD, first guess at the structure, which DFT may not use (12 atoms): 10 s on 4 vCPUs (AMD EPYC).", "r²SCAN single point, 5 runs (12 atoms): from 7 s (243 k-points, light settings) to 14 s (486 k-points) on 4 vCPUs (AMD EPYC), summing to 55 s.", "r²SCAN relaxation (12 atoms, 243 k-points, 5 steps): 6 s on 16 vCPUs (AMD EPYC).", "r²SCAN single point with band energies (12 atoms, 256 k-points, bands at 126 k-points): 12 s on 16 vCPUs (AMD EPYC).", "r²SCAN single point with density of states (12 atoms, 150 k-points, 1,200-point k-mesh for the density of states): 12 s on 16 vCPUs (AMD EPYC).", "r²SCAN+SOC single point with density of states (12 atoms, 150 k-points, 1,200-point k-mesh for the density of states): 21 s on 16 vCPUs (AMD EPYC).", "Together these used 18 vCPU-minutes."]}}